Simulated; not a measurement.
{"formula": "MgTi2Pt3", "space_group": "P4/mmm", "property": "Bader charges", "method": {"name": "r²SCAN, with Bader's analysis of the density", "program": "our DFT code", "known_error": "In our tests on over 100 crystals, our DFT code's and VASP's mean charges of an element differed by 0.01 e in the median, and by about 0.3 e at most, in perchlorates, where our DFT code's match a calculation with all the electrons."}, "notes": ["Sites are numbered by element in the order of the structure's list, and are given only where an element's atoms differ by 0.05 e or more.", "A Bader charge is not an oxidation state: in a salt it's usually smaller, and in an alloy it also counts how the atoms share the space.", "Our own script averages the atoms' charges, and gives any maximum of the density on a bond between two like atoms of a non-metal or metalloid to those atoms.", "Electrons between the atoms, as in an electride, count as an atom's unless the density has a maximum there.", "The values leave out spin–orbit coupling.", "The remaining notes are on the crystal's structure and ground state.", "r²SCAN can give a metal moments that are too large, or that the real one lacks, and can choose the wrong order."], "structure": {"cell": {"a": 2.86, "c": 11.32}, "sites": [["Mg", "1a", 0, 0, 0], ["Ti", "2g", 0, 0, 0.3305], ["Pt", "1d", 0.5, 0.5, 0.5], ["Pt", "2h", 0.5, 0.5, 0.1685]], "relaxed_in": "r²SCAN", "starting_structure": "a calculated one from the Alexandria database"}, "values": {"mean_charges_e": {"Mg": 1.6, "Ti": 1.45, "Pt": -1.5}, "charges_of_unlike_sites_e": {"Pt1": -1.42, "Pt2": -1.54}, "mean_basin_volumes_Å3": {"Mg": 5.2, "Ti": 9.7, "Pt": 22.7}}, "ground_state": {"method": "r²SCAN", "program": "our DFT code", "energy_above_hull_meV_per_atom": 10, "magnetic_order": "antiferromagnetic"}, "run_times": {"this_property": ["Our DFT code, r²SCAN single point with Bader charges (6 atoms, 864 k-points, spin-polarised): 50 s on 4 vCPUs (AMD EPYC)."]}}